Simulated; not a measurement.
{"formula": "MgCdS2", "space_group": "Pna2_1", "property": "refractive index and optical absorption", "method": {"name": "r²SCAN by independent particles, moved to HSE06's gap, without excitons, local fields, phonons or spin–orbit coupling", "program": "dft", "known_error": "In our tests on 54 crystals with direct gaps over 1.2 eV, it missed the refractive index measured below the gap by 3% on average, while Abbe numbers were about a quarter too high, and absorption near the edge was often only half the measured."}, "notes": ["The onsets share the error of HSE06's gap. In our tests on 150 semiconductors to which it gave 1 to 4 eV, HSE06 missed the measured gap by 0.3 eV on average, and was up to about 1 eV too narrow in ionic ones.", "The remaining notes are on the crystal's structure and ground state.", "The gap in r²SCAN is typically 20 to 30% too narrow, by our tests."], "structure": {"cell": {"a": 7.085, "b": 8.175, "c": 6.623}, "sites": [["Mg", "4a", 0.0823, 0.1255, 0], ["Cd", "4a", 0.0853, 0.6244, 0.0002], ["S", "4a", 0.0766, 0.1184, 0.37], ["S", "4a", 0.0893, 0.6317, 0.3858]], "relaxed_in": "r²SCAN", "starting_structure": "a calculated one from the Alexandria database"}, "values": {"refractive_index_at_long_wavelengths": 2.11, "electronic_permittivity": 4.47, "refractive_index_at_589_nm": 2.2, "refractive_index_at_589_nm_by_polarisation": {"along a": 2.19, "along b": 2.2, "along c": 2.21}, "birefringence_at_long_wavelengths": 0.013, "birefringence_at_589_nm": 0.017, "abbe_number": 17, "onset_of_direct_absorption_at_1_per_μm_eV": 3.34, "onset_above_band_gap_eV": 0.02, "onset_of_direct_absorption_at_10_per_μm_eV": 4.32, "direct_absorption_at_589_nm_per_μm": 0, "efficiency_of_an_ideal_solar_cell_0.5_μm_thick_by_direct_absorption_percent": 2.0}, "ground_state": {"method": "r²SCAN", "program": "dft", "energy_above_hull_meV_per_atom": 11, "magnetic_order": "none"}, "notes_on_the_results": {"notes": ["Every transition is moved up by 0.52 eV, which makes the least direct gap 3.32 eV, as in HSE06. That is also its band gap.", "The transition across r²SCAN's least direct gap, at Γ, is allowed: its Kane energy 2|p|²/m is 9.04 eV, as a mean over polarisations (8.6 along a, 8.9 along b and 9.6 along c). That is summed over the 3 transitions within about 0.03 eV of the lowest.", "The polarisations' onsets lie close together: their spread, from where one reaches 1 per μm to where all do, is 0.02 eV.", "Up to 10 eV, the mean ε₂, smoothed by 0.1 eV, has peaks of 6.4 at 5.5 eV, 7.0 at 7.6 eV and 7.5 at 8.8 eV."]}, "run_times": {"this_property": ["HSE06 single point with band energies (16 atoms, 36 k-points, bands at 4 k-points): 59 s on 16 vCPUs (AMD EPYC).", "r²SCAN single point with independent-particle optics, 2 runs (16 atoms, 48 k-points): 25 s (1 k-point for the optics, 32 empty bands) and 10 min (71 empty bands, k·p interpolation between the k-points) on 4 vCPUs (AMD EPYC).", "Together these used 58 vCPU-minutes."]}}